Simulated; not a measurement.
{"formula": "Rb2TlPaTe4", "space_group": "P2/m", "property": "refractive index and optical absorption", "method": {"name": "r²SCAN+rVV10 by independent particles, moved to HSE06's gap, without excitons, local fields, phonons or spin–orbit coupling", "program": "dft", "known_error": "In our tests on 54 crystals with direct gaps over 1.2 eV, it missed the refractive index measured below the gap by 3% on average, while Abbe numbers were about a quarter too high, and absorption near the edge was often only half the measured."}, "notes": ["The onsets share the error of HSE06's gap. In our three tests on gaps that end in an empty f level, HSE06 without spin–orbit coupling lay 0 to 1.1 eV above the measured optical gap.", "Coordinates of k are in the reciprocal axes of the conventional cell.", "The remaining notes are on the crystal's structure and ground state.", "Few compounds of Pa have been made, so a missing competing phase is likelier than usual.", "The ground state's two gaps alone don't show whether spin–orbit coupling has inverted the bands.", "Without spin–orbit coupling, a narrow gap in r²SCAN+rVV10 of a compound of Sb, Te, Hg or Tl can be too wide as well as too narrow.", "With spin–orbit coupling a gap in r²SCAN+rVV10 is usually too narrow, unless the bands are inverted, so it needn't be nearer the real one than the gap without."], "caution": "Some of these results are doubtful; see the notes after them.", "values": {"refractive_index_at_long_wavelengths": 2.63, "electronic_permittivity": 6.94, "refractive_index_at_589_nm": 3.3, "refractive_index_at_589_nm_by_polarisation": {"nearly perpendicular to the ab plane": 2.7, "along b": 3.43, "at 7° from a": 3.69}, "birefringence_at_long_wavelengths": 0.435, "birefringence_at_589_nm": 0.994, "abbe_number": null, "onset_of_direct_absorption_at_1_per_μm_eV": 1.73, "onset_above_band_gap_eV": 0.53, "onset_of_direct_absorption_at_10_per_μm_eV": 2.18, "direct_absorption_at_589_nm_per_μm": 5.1, "efficiency_of_an_ideal_solar_cell_0.5_μm_thick_by_direct_absorption_percent": 18.6}, "structure": {"cell": {"a": 8.384, "b": 4.613, "c": 8.562, "beta": 106.89}, "sites": [["Rb", "1a", 0, 0, 0], ["Rb", "1e", 0.5, 0.5, 0], ["Tl", "1f", 0, 0.5, 0.5], ["Pa", "1g", 0.5, 0, 0.5], ["Te", "2m", 0.2735, 0, 0.7039], ["Te", "2n", 0.2911, 0.5, 0.3025]], "relaxed_in": "r²SCAN+rVV10", "starting_structure": "a calculated one from the Alexandria database"}, "ground_state": {"method": "r²SCAN+rVV10", "program": "dft", "energy_above_hull_meV_per_atom": 1, "magnetic_order": "none"}, "notes_on_the_results": {"notes": ["Every transition is moved up by 0.69 eV, which makes the least direct gap 1.46 eV, as in HSE06. The band gap in HSE06 is 1.21 eV, and without phonons nothing is absorbed between the two.", "The transition across r²SCAN+rVV10's least direct gap, at the zone-boundary point k = (0.5, 0, 0), is forbidden or nearly so: its Kane energy 2|p|²/m is under 0.01 eV. The first transition at that point whose mean Kane energy is 1 eV or more lies 2.08 eV higher.", "Some polarisation reaches 1 per μm at 1.70 eV, and at 1.86 eV all of them do, a spread of 0.15 eV. The first polarisation lies along b and the last nearly perpendicular to the ab plane, 90° apart.", "Up to 8 eV, the mean ε₂, smoothed by 0.1 eV, has peaks of 4.9 at 2.4 eV, 7.9 at 3.7 eV and 8.3 at 5.4 eV.", "Light of 589 nm lies above the direct gap, so the index there is the real part of a complex one, which we haven't tested and which can change fast with the wavelength. The mean index doesn't rise from 656 nm to 486, where it is 3.06 and 2.79, so it has no Abbe number.", "Sunlight (AM1.5G) offers 39.7 mA/cm² above the band gap of 1.21 eV, of which a film 500 nm thick on a mirror, with no reflection at its front, absorbs 22.5 by direct transitions. With only the radiative loss of a perfect absorber with that gap, a film's efficiency would be 18.6%.", "If p, d or f levels of Tl, Pa and Te form a band edge, spin–orbit coupling mixes them, which can brighten a weak or forbidden transition, though not one that parity forbids, and can shrink the spread between polarisations. r²SCAN+rVV10 misplaces the f levels of Pa, so the transitions from or to them are unreliable.", "Spin–orbit coupling, which is left out, narrows the least direct gap by 0.20 eV, and may move the onsets by as much. The absorption at 589 nm could then be much stronger."]}, "run_times": {"this_property": ["HSE06 single point with band energies (8 atoms, 50 k-points, bands at 6 k-points): 1.7 min on 16 vCPUs (AMD EPYC).", "r²SCAN+rVV10 single point with independent-particle optics (8 atoms, 96 k-points, 120 bands, k·p interpolation between the k-points): 1.9 min on 4 vCPUs (Intel Xeon).", "r²SCAN+rVV10 single point with independent-particle optics (8 atoms, 96 k-points, 1 k-point for the optics, 27 empty bands): 51 s on 4 vCPUs (Intel Xeon).", "Together these used 39 vCPU-minutes."]}}